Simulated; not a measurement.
{"formula": "TaPd5Zn", "space_group": "P4/mmm", "property": "plasma frequency and Fermi velocity", "method": {"name": "r²SCAN", "program": "The DFT code and BoltzTraP2 26.3.1", "known_error": "In our tests on 28 metals, its plasma frequencies missed the measured ones by 13% in the median and were mostly too high, most of all in the magnets Fe and FeSn, at 1.7 and 2.6 times the measured."}, "notes": ["BoltzTraP2 interpolated the bands from 192 irreducible k-points. The sums over the Fermi surface are at 300 K, without spin–orbit coupling. The plasma frequency is Drude's, unscreened. All electrons are taken to have one mean free path λ, which isn't calculated. Correlations that make electrons heavier are left out."], "values": {"plasma_frequency_eV": 3.93, "rms_fermi_velocity_1e5_m_per_s": 7.06, "resistivity_times_mean_free_path_1e-16_ohm_m2": 23.3, "lowest_plasma_frequency_eV": 3.17, "highest_plasma_frequency_eV": 4.27, "resistivity_times_mean_free_path_along_best_axis_1e-16_ohm_m2": 20.0, "resistivity_times_mean_free_path_along_worst_axis_1e-16_ohm_m2": 34.6}, "structure": {"cell": {"a": 3.979, "c": 6.897}, "sites": [["Ta", "1a", 0, 0, 0], ["Pd", "1c", 0.5, 0.5, 0], ["Pd", "4i", 0, 0.5, 0.2722], ["Zn", "1d", 0.5, 0.5, 0.5]], "relaxed_in": "r²SCAN", "starting_structure": "a calculated one from the Alexandria database"}, "ground_state": {"method": "r²SCAN", "program": "dft", "energy_above_hull_meV_per_atom": 45, "magnetic_order": "none"}, "notes_on_the_results": {"notes": ["The plasma frequency is 4.27 eV in the ab plane and 3.17 along c, with a root mean square of 3.93. On their own k-mesh, these sums have 0.19 states per eV and atom at the Fermi level.", "The resistivity times λ is 20.0 × 10⁻¹⁶ Ω m² in the ab plane and 34.6 along c, with a harmonic mean of 23.3."]}, "run_times": {"this_property": ["r²SCAN single point with band energies, 2 runs (7 atoms, 392 k-points): 11 s (bands at 75 k-points) and 13 s (bands at 192 k-points) on 4 vCPUs (AMD EPYC).", "r²SCAN single point with band energies (7 atoms, 392 k-points, bands at 320 k-points): 11 s on 16 vCPUs (AMD EPYC).", "BoltzTraP2, band interpolation and Boltzmann transport, 2 runs (7 atoms, 4 bands): 6 s (75 irreducible k-points) and 8 s (192 irreducible k-points) on 4 vCPUs (Intel Xeon).", "Together these used 5.5 vCPU-minutes."]}}